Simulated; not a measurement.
{"formula": "MgZrSe2", "space_group": "P6_3/mmc", "property": "relaxed structure and formation energy", "method": {"name": "r²SCAN", "program": "dft", "known_error": "On compounds other than oxides and halides in our tests, it missed measured formation enthalpies by 0.06 eV per atom and volumes by 1.6% on average. Its competing phases and elements may have used any of our builds. Put on one zero, their energies agreed within 0.13 meV per atom in nine of ten, but about one magnetic run in fifty ended in another state."}, "notes": ["A learned potential took the relaxation's first steps, and DFT finished it. No distortion of lower symmetry was looked for, except any that an order of spins or orbitals brings, so the crystal may be unstable against one.", "The hull is built from a list of measured and predicted phases of these elements, in the same method. Most of those were relaxed by a learned potential and then loosely by DFT, which in a few left the potential's cell as it was.", "In our tests the cohesive energies of 22 transition metals missed by 0.4 eV per atom on average, and a compound carries its elements' errors in proportion.", "The formation energy is relative to hcp Mg, ω-Zr (lower in r²SCAN than its usual form) and trigonal Se.", "Our list of phases has no other structure of this formula, so none was compared."], "caution": "Some of these results are doubtful; see the notes after them.", "structure": {"cell": {"a": 3.738, "c": 13.397}, "sites": [["Mg", "2a", 0, 0, 0], ["Zr", "2b", 0, 0, 0.25], ["Se", "4f", "1/3", "2/3", 0.1203]], "relaxed_in": "r²SCAN", "before_relaxation": {"source": "a calculated one from the Open Quantum Materials Database", "space_group": "P6_3/mmc", "cell": {"a": 3.766, "c": 13.352}, "sites": [["Mg", "2a", 0, 0, 0], ["Zr", "2b", 0, 0, 0.25], ["Se", "4f", "1/3", "2/3", 0.1206]]}}, "values": {"formation_energy_eV_per_atom": -1.431, "energy_above_hull_meV_per_atom": 82, "cohesive_energy_eV_per_atom": 4.55, "band_gap_eV": 0.51, "gap_is_direct": false, "least_direct_gap_eV": 1.07, "density_g_per_cm3": 5.6, "volume_Å3_per_atom": 20.26, "magnetic_order": "none", "dimensions_of_bonding": 3, "is_polar": false, "nearest_neighbours_Å": {"Mg–Se": 2.69, "Zr–Se": 2.77}, "neighbours": {"Mg": "6 Se at 2.69 Å [MgSe₆ octahedron]", "Zr": "6 Se at 2.77 Å, 2 Mg at 3.35 Å and 6 Zr at 3.74 Å [ZrSe₆ trigonal prism]", "Se": "3 Mg at 2.69 Å and 3 Zr at 2.77 Å"}, "shortest_distances_of_other_pairs_Å": {"Mg–Mg": 3.74}, "lowest_mixture_of_other_formulas": [{"formula": "MgSe", "space_group": "P6_3mc", "share_of_atoms": 0.5, "formation_energy_eV_per_atom": -1.473, "structure_is_from": "the Materials Project"}, {"formula": "ZrSe", "space_group": "P-6m2", "share_of_atoms": 0.5, "formation_energy_eV_per_atom": -1.554, "structure_is_from": "the Materials Project"}], "energy_above_that_mixture_meV_per_atom": 82}, "notes_on_the_results": {"notes": ["With a gap as narrow as this crystal's, r²SCAN can put the wrong valley lowest, as it does in Ge.", "Through its 6 Se, Mg shares faces with 2 Zr, edges with 6 Mg, and corners with 12 Zr. Through its 6 Se, Zr shares faces with 2 Mg, edges with 6 Zr, and corners with 12 Mg.", "The MgSe in the mixture lies 11 meV per atom below a measured form, which is in space group Fm-3m (COD 9008673).", "No moments survive from a start with parallel spins.", "The band gap is indirect, from H to a point near k = (0.14, 0.14, 0). The least direct gap lies at a point near k = (0.12, 0, 0). Here k is in the reciprocal axes of the conventional cell.", "At its size, the gap in r²SCAN is typically 20 to 40% too narrow, by our tests, and can be under half the real one."]}, "run_times": {"relaxation_and_ground_state": ["The learned potential PET-MAD, first guess at the structure, which DFT may not use (8 atoms): 11 s on 4 vCPUs (AMD EPYC).", "r²SCAN single point, 3 runs (8 atoms): from 6 s (72 k-points, spin-polarised) to 10 s (400 k-points) on 4 vCPUs (AMD EPYC), summing to 24 s.", "r²SCAN relaxation (8 atoms, 192 k-points, 6 steps): 20 s on 4 vCPUs (AMD EPYC).", "r²SCAN single point with band energies, 2 runs (8 atoms, 243 k-points): 10 s (bands at 38 k-points) and 13 s (bands at 79 k-points) on 4 vCPUs (AMD EPYC).", "Together these used 5.2 vCPU-minutes."]}}